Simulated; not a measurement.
{"material": "GaN with Sb on 4.17% of the cation sites, stress-free", "series": ["GaN with 2 X on cation sites, in a cell of 48 formula units, stress-free: the element X changes", "GaN with n Sb on cation sites, in a cell of 48 formula units, stress-free: the number n changes"], "method": "Plane-wave PAW DFT in our DFT code, with static nuclei, in a neutral periodic cell of 48 formula units, Ga46Sb2N48. Structures were searched with the learned potential PET-MAD, which also proposed the steps, and relaxed on r²SCAN+rVV10's forces at the k-point (¼, ¼, ¼). Values in r²SCAN, PBEsol and LDA are each relaxed again in that functional, on its own lattice, and HSE06's are single points on the r²SCAN+rVV10 structures. Energies, gaps and charges are taken on four k-points that include Γ, after a search for lower electronic states, which also tries spin in the main method, and in the others if the gap is narrow. A gap is between the last filled and the first empty level there, a defect's included. The smooth cutoff is centred at 570 eV, or 510 eV in HSE06. The cell's size and c/a are free, and it keeps its hexagonal or cubic shape. The cations are in one fixed quasi-random arrangement. Coordinations are Hoppe's effective ones, with their weighted bond lengths. The layered structure is the wurtzite's own cell, relaxed with each column's mean buckling held at zero, so it needn't be a minimum. Rock salt and zinc blende have a quasi-random arrangement of their own. Two cells' levels are lined up by the mean electrostatic potential at their N atoms. There is no vibrational, surface or interface energy.", "known_errors": ["The checks against measurements give mean differences, for r²SCAN+rVV10 unless another method is named. Our marks were set beforehand. A value's is in brackets, and changes between compositions or stresses have to be within 50% of their size, with 80% going the right way.", "The lattice constant a, against AlScN and GaScN films: 0.8% off on 13 values (mark 1%); the changes are 31% off; 9 of 9 go the right way. This met our marks.", "The ratio c/a, against AlScN, AlBN, GaScN and ZnMgO films: 0.9% off on 20 values (mark 1.5%); the changes are 33% off; 12 of 12 go the right way. This met our marks.", "The HSE06 gap, against AlScN, AlBN, AlYN and ZnMgO films: 12% off on 13 values (mark 10%); the changes are 39% off; 7 of 8 go the right way. This missed our marks.", "The dopant's share past which rock salt is lower than wurtzite, against where it first appears in films: 33% off on 4 values (mark 25%). This missed our marks. It's 49% against 35 to 40% in AlScN, 37% against 58% in ZnMgO, and 19% against 30% in AlCrN.", "Other dopants weren't checked, nor the effects of vacancies or strain.", "VASP's r²SCAN+rVV10 differs by 1% on 7 energies (of 339 meV per formula unit on average).", "In undoped crystals, on 33 energies (of 350 meV per formula unit on average), the differences from the RPA are 3% for r²SCAN+rVV10, 5% for r²SCAN, 9% for PBEsol, 6% for LDA and 4% for HSE06.", "A doped cell's stress-free phases are searched twice, the second time harder. So a lower form may remain.", "Another quasi-random arrangement of the dopants changed 36 energies between phases by 5% on average, and 27 meV per formula unit at most."], "doubts": ["Some of these results are doubtful; see the notes after them."], "energy_over_the_wurtzite_phase_meV_per_formula_unit": {"layered hexagonal (held flat)": {"r²SCAN+rVV10": 487.1, "r²SCAN": 487.4, "PBEsol": 462.8, "LDA": 482.6, "HSE06": 484.2, "methods_agree_on_the_sign": "yes"}, "rock salt": {"r²SCAN+rVV10": 840.6, "r²SCAN": 894.7, "PBEsol": 791.4, "LDA": 810.2, "HSE06": 911.0, "methods_agree_on_the_sign": "yes"}, "zinc blende": {"r²SCAN+rVV10": 19.2, "r²SCAN": 19.5, "PBEsol": 15.2, "LDA": 15.6, "HSE06": 26.1, "methods_agree_on_the_sign": "yes"}}, "lowest_of_these": {"r²SCAN+rVV10": "wurtzite", "r²SCAN": "wurtzite", "PBEsol": "wurtzite", "LDA": "wurtzite", "HSE06": "wurtzite"}, "changes": {"from": "GaN, stress-free", "the layered hexagonal (held flat) phase's energy over the wurtzite phase's, in meV per formula unit": {"r²SCAN+rVV10": -3.1, "r²SCAN": -8.0, "PBEsol": -5.3, "LDA": -4.4, "HSE06": -5.5, "methods_agree_on_the_sign": "yes"}, "the rock salt phase's energy over the wurtzite phase's, in meV per formula unit": {"r²SCAN+rVV10": -50.7, "r²SCAN": -52.4, "PBEsol": -69.1, "LDA": -70.4, "HSE06": -44.1, "methods_agree_on_the_sign": "yes"}, "the zinc blende phase's energy over the wurtzite phase's, in meV per formula unit": {"r²SCAN+rVV10": 5.5, "r²SCAN": 5.5, "PBEsol": 3.6, "LDA": 4.8, "HSE06": 7.2, "methods_agree_on_the_sign": "yes"}, "the wurtzite phase's gap, in eV": {"r²SCAN+rVV10": -1.4, "r²SCAN": -1.4, "PBEsol": -1.23, "LDA": -1.3, "HSE06": -1.64, "methods_agree_on_the_sign": "yes"}, "the wurtzite phase's last filled and first empty levels, in eV": {"HSE06": [1.79, 0.16]}}, "phases": {"wurtzite": {"search": "PET-MAD relaxed 51 starts, of which 51 kept this phase, and r²SCAN+rVV10 refined 2.", "r²SCAN+rVV10": {"a_A": 3.193, "c_A": 5.221, "c_over_a": 1.635, "mean_u": 0.3785, "least_and_most_buckling_of_a_column_A": [0.19, 0.76], "volume_per_cation_site_A3": 23.06, "by_element": {"Ga": {"coordination": 4.0, "bond_A": 1.95, "bader_charge_e": 1.66}, "Sb": {"coordination": 3.1, "bond_A": 2.12, "bader_charge_e": 1.54}, "N": {"coordination": 3.9, "bond_A": 1.953, "bader_charge_e": -1.66}}}, "r²SCAN": {"a_A": 3.201, "c_A": 5.233}, "PBEsol": {"a_A": 3.199, "c_A": 5.231}, "LDA": {"a_A": 3.169, "c_A": 5.185}, "gap_eV": {"r²SCAN+rVV10": 0.97, "r²SCAN": 0.96, "PBEsol": 0.66, "LDA": 0.83, "HSE06": 1.62}}, "layered hexagonal (held flat)": {"r²SCAN+rVV10": {"a_A": 3.301, "c_A": 4.891, "c_over_a": 1.482, "mean_u": 0.5, "least_and_most_buckling_of_a_column_A": [0.0, 0.0], "volume_per_cation_site_A3": 23.08, "by_element": {"Ga": {"coordination": 3.3, "bond_A": 1.918, "bader_charge_e": 1.69}, "Sb": {"coordination": 3.5, "bond_A": 2.121, "bader_charge_e": 1.62}, "N": {"coordination": 3.3, "bond_A": 1.923, "bader_charge_e": -1.69}}}, "r²SCAN": {"a_A": 3.296, "c_A": 4.988}, "PBEsol": {"a_A": 3.311, "c_A": 4.883}, "LDA": {"a_A": 3.285, "c_A": 4.818}, "gap_eV": {"r²SCAN+rVV10": 0.63, "r²SCAN": 0.64, "PBEsol": 0.36, "LDA": 0.48, "HSE06": 1.22}, "last_filled_and_first_empty_levels'_shifts_from_the_wurtzite_phase_eV": {"HSE06": [0.29, -0.12]}}, "rock salt": {"search": "PET-MAD relaxed 51 starts, of which 51 kept this phase, and r²SCAN+rVV10 refined 2.", "r²SCAN+rVV10": {"a_A": 4.25, "volume_per_cation_site_A3": 19.2, "by_element": {"Ga": {"coordination": 5.9, "bond_A": 2.118, "bader_charge_e": 1.73}, "Sb": {"coordination": 6.0, "bond_A": 2.225, "bader_charge_e": 1.98}, "N": {"coordination": 5.9, "bond_A": 2.122, "bader_charge_e": -1.74}}}, "r²SCAN": {"a_A": 4.26}, "PBEsol": {"a_A": 4.26}, "LDA": {"a_A": 4.222}, "gap_eV": {"r²SCAN+rVV10": 0.0, "r²SCAN": 0.0, "PBEsol": 0.0, "LDA": 0.0, "HSE06": 0.0}}, "zinc blende": {"search": "PET-MAD relaxed 51 starts, of which 51 kept this phase, and r²SCAN+rVV10 refined 2.", "r²SCAN+rVV10": {"a_A": 4.519, "volume_per_cation_site_A3": 23.07, "by_element": {"Ga": {"coordination": 4.0, "bond_A": 1.95, "bader_charge_e": 1.65}, "Sb": {"coordination": 4.0, "bond_A": 2.172, "bader_charge_e": 1.58}, "N": {"coordination": 3.9, "bond_A": 1.954, "bader_charge_e": -1.64}}}, "r²SCAN": {"a_A": 4.529}, "PBEsol": {"a_A": 4.529}, "LDA": {"a_A": 4.487}, "gap_eV": {"r²SCAN+rVV10": 0.5, "r²SCAN": 0.5, "PBEsol": 0.35, "LDA": 0.39, "HSE06": 0.97}, "last_filled_and_first_empty_levels'_shifts_from_the_wurtzite_phase_eV": {"HSE06": [0.61, -0.04]}}}, "r²SCAN+rVV10_structure_of_the_wurtzite_phase": {"cell_A": [[9.58, 0.0, 0.0], [0.0, 11.062, 0.0], [0.0, 0.0, 10.443]], "fractional_positions": {"Ga": "0.9991 0.0007 0.0025; 0.1639 0.2519 0.0012; 0.9998 0.1674 0.2512; 0.1653 0.4182 0.2514; 0.0031 0.0032 0.5034; 0.1600 0.2573 0.5025; 0.9992 0.1674 0.7518; 0.1645 0.4197 0.7506; 0.9991 0.5001 0.0015; 0.1662 0.7489 0.0024; 0.0002 0.6675 0.2501; 0.1678 0.9175 0.2491; 0.9968 0.5020 0.5002; 0.1685 0.7480 0.5009; 0.0021 0.6665 0.7534; 0.1596 0.9144 0.7564; 0.3322 0.0005 0.0005; 0.4995 0.2503 0.0010; 0.3310 0.1695 0.2469; 0.4998 0.4156 0.2483; 0.5000 0.2517 0.4997; 0.3279 0.1717 0.7564; 0.4951 0.4128 0.7528; 0.3316 0.4999 0.0008; 0.5002 0.7475 0.9839; 0.3324 0.6668 0.2486; 0.5064 0.9139 0.2375; 0.3342 0.5004 0.4994; 0.5053 0.7441 0.5072; 0.3304 0.6666 0.7502; 0.4979 0.9198 0.7540; 0.6679 0.0025 0.9976; 0.8322 0.2494 0.0006; 0.6661 0.1660 0.2497; 0.8325 0.4148 0.2484; 0.6730 0.9923 0.4947; 0.8315 0.2477 0.4996; 0.6642 0.1662 0.7471; 0.8349 0.4120 0.7529; 0.6661 0.4994 0.9875; 0.8313 0.7502 0.9889; 0.8348 0.9189 0.2509; 0.6691 0.4907 0.5126; 0.8404 0.7531 0.5114; 0.6689 0.6648 0.7258; 0.8332 0.9210 0.7518", "Sb": "0.3519 0.0011 0.5037; 0.6630 0.6680 0.2608", "N": "0.0023 0.0013 0.1898; 0.1644 0.2521 0.1884; 0.9999 0.1680 0.4388; 0.1644 0.4212 0.4385; 0.0005 0.0027 0.6899; 0.1636 0.2535 0.6898; 0.9992 0.1666 0.9394; 0.1650 0.4174 0.9386; 0.9986 0.5009 0.1894; 0.1664 0.7508 0.1903; 0.0008 0.6681 0.4376; 0.1683 0.9180 0.4396; 0.9973 0.5008 0.6880; 0.1660 0.7505 0.6878; 0.0013 0.6657 0.9402; 0.1647 0.9154 0.9431; 0.3352 0.0009 0.1905; 0.4995 0.2492 0.1886; 0.3250 0.1794 0.4356; 0.5017 0.4172 0.4370; 0.3222 0.0044 0.7048; 0.4949 0.2470 0.6872; 0.3310 0.1684 0.9427; 0.4952 0.4151 0.9389; 0.3325 0.4999 0.1890; 0.4926 0.7489 0.1685; 0.3365 0.6671 0.4370; 0.5590 0.8772 0.4056; 0.3323 0.5001 0.6871; 0.4900 0.7566 0.6948; 0.3291 0.6647 0.9364; 0.4998 0.9195 0.9394; 0.6714 0.0026 0.1827; 0.8331 0.2487 0.1885; 0.6642 0.1631 0.4376; 0.8328 0.4143 0.4368; 0.6642 0.9992 0.6848; 0.8329 0.2469 0.6870; 0.6652 0.1684 0.9355; 0.8362 0.4145 0.9389; 0.6665 0.4923 0.1744; 0.8371 0.7538 0.1782; 0.6757 0.6589 0.5240; 0.8465 0.9163 0.4384; 0.6649 0.4849 0.7001; 0.8450 0.7574 0.6988; 0.6673 0.6656 0.9266; 0.8334 0.9198 0.9382"}}, "notes_on_the_results": {"doubts": ["In the rock salt phase our DFT code warned of cancelled_moments.", "In r²SCAN+rVV10 the rock salt phase has almost no gap, for which these k-points are few."]}, "run_times": ["one phase's search with PET-MAD, and its r²SCAN+rVV10 relaxations in our DFT code, 6 runs (96 atoms): 167 to 645 s each on 8 vCPUs (AMD EPYC, Intel Xeon).", "one route's r²SCAN+rVV10 relaxations and elastic bands in our DFT code, with starts and steps from PET-MAD (96 atoms): 6,749 s on 8 vCPUs (Intel Xeon).", "r²SCAN+rVV10 single points in our DFT code, with a search for lower electronic states and Bader charges (96 atoms): 1,566 s on 8 vCPUs (Intel Xeon).", "the phases, bands and saddle relaxed again in r²SCAN, in our DFT code, with steps from PET-MAD (96 atoms): 2,792 s on 8 vCPUs (AMD EPYC).", "r²SCAN single points in our DFT code, with a search for lower electronic states (96 atoms): 1,755 s on 8 vCPUs (Intel Xeon).", "the phases, bands and saddle relaxed again in PBEsol, in our DFT code, with steps from PET-MAD (96 atoms): 7,600 s on 8 vCPUs (Intel Xeon).", "PBEsol single points in our DFT code, with a search for lower electronic states (96 atoms): 1,451 s on 8 vCPUs (Intel Xeon).", "the phases, bands and saddle relaxed again in LDA, in our DFT code, with steps from PET-MAD (96 atoms): 4,857 s on 8 vCPUs (AMD EPYC).", "LDA single points in our DFT code, with a search for lower electronic states (96 atoms): 881 s on 8 vCPUs (Intel Xeon).", "HSE06 single points in our DFT code, with a search for lower electronic states (96 atoms): 11,349 s on 16 vCPUs (Intel Xeon)."]}